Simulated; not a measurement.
{"formula": "CoGaAlO4", "space_group": "P4_122", "property": "electric field gradients and quadrupole couplings", "method": {"name": "r²SCAN+U (U = 2.3 eV on Co)", "program": "dft", "known_error": "In our tests on 74 crystals, none a known magnet or with a U, 83 quadrupole couplings lay typically 10% from the measured ones, but small ones can be far off, and in four salts with nearly degenerate d orbitals Fe's Mössbauer splittings were mostly 1.6 to 3 times too large."}, "notes": ["The gradients are for atoms at rest. Vzz is the tensor's principal value of largest size. A coupling is the size of eQVzz/h, for the isotope's tabulated quadrupole moment Q (Stone, IAEA, INDC(NDS)-0833, 2021). A site's number counts its element's sites in the structure's order.", "The gradients are those of the magnetic state, whose order, uneven filling of the orbitals or slight distortion can give a site a gradient or an asymmetry that the structure's symmetry forbids. Where it makes a site's atoms differ, the largest is given. An NQR line leaves out the hyperfine field of that order, which would split it.", "The remaining notes are on the crystal's structure and ground state.", "In our tests on oxides, the gap in r²SCAN with a U missed measured ones by 0.5 eV on average, and was about as often too wide as too narrow.", "r²SCAN+U can choose the wrong magnetic order, or give one to a crystal that really has none."], "caution": "Some of these results are doubtful; see the notes after them.", "structure": {"cell": {"a": 5.824, "c": 8.22}, "sites": [["Co", "4c", 0.2498, 0.2498, 0.375], ["Ga", "4a", 0, 0.2556, 0], ["Al", "4b", 0.5, 0.2558, 0], ["O", "8d", 0.0319, 0.258, 0.7589], ["O", "8d", 0.2582, 0.4778, 0.9826]], "relaxed_in": "r²SCAN+U (U = 2.3 eV on Co)", "starting_structure": "a calculated one from the Open Quantum Materials Database"}, "values": {"sites": {"Co": {"Vzz_1e21_V_per_m2": 0.21, "asymmetry": 0.58, "isotope": "59Co", "quadrupole_coupling_size_MHz": 2.12, "highest_NQR_line_MHz": 0.439}, "Ga": {"Vzz_1e21_V_per_m2": -2.91, "asymmetry": 0.11, "isotope": "69Ga", "quadrupole_coupling_size_MHz": 12.1, "highest_NQR_line_MHz": 6.04}, "Al": {"Vzz_1e21_V_per_m2": -0.71, "asymmetry": 0.09, "Vzz_axis": "at 46° to its shortest bond (to O)", "isotope": "27Al", "quadrupole_coupling_size_MHz": 2.53, "highest_NQR_line_MHz": 0.759}, "O1": {"Vzz_1e21_V_per_m2": -1.41, "asymmetry": 0.11, "isotope": "17O", "quadrupole_coupling_size_MHz": 0.872, "highest_NQR_line_MHz": 0.261}, "O2": {"Vzz_1e21_V_per_m2": -1.4, "asymmetry": 0.91, "isotope": "17O", "quadrupole_coupling_size_MHz": 0.867, "highest_NQR_line_MHz": 0.233}}}, "ground_state": {"method": "r²SCAN+U", "program": "dft", "energy_above_hull_meV_per_atom": 4, "magnetic_order": "antiferromagnetic"}, "notes_on_the_results": {"notes": ["Among the atoms of Al, Vzz lies along 4 different directions.", "By Löwdin's projections, Al's p orbital along the axis of Vzz holds 0.42 electrons, and the two across it 0.43 each on average. These counts move charge from anions to cations, so they compare only between sites with like neighbours, and to about 0.03 electron. In our tests an imbalance of under 0.2 electron followed the gradient poorly.", "Where the asymmetry is near 1, Vzz's sign and axis say little.", "The remaining notes are on the crystal's structure and ground state.", "The electrons with a U may settle in several states, and this is the lowest that a search found in this cell."]}, "run_times": {"this_property": ["r²SCAN+U single point with electric field gradients (28 atoms, 150 k-points, spin-polarised): 71 s on 16 vCPUs (AMD EPYC).", "r²SCAN+U single point (28 atoms, 150 k-points, spin-polarised): 53 s on 16 vCPUs (AMD EPYC).", "Together these used 33 vCPU-minutes."]}}